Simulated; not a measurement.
{"formula": "CuAs2O4", "space_group": "P4_2/mbc", "property": "the elastic constants, and the bulk, shear and Young's moduli, in HSE06+D3", "method": {"name": "small strains in HSE06, starting from the crystal as relaxed in HSE06", "program": "dft", "run_in": "HSE06+D3", "by_quantity": ["bulk modulus: HSE06+D3, on the crystal relaxed again in that, Hill's mean; relaxed again to a volume 8% smaller than its ground state's", "elastic constant C₁₁, elastic constant C₁₂, elastic constant C₁₃, elastic constant C₃₃, elastic constant C₄₄, elastic constant C₆₆, isotropic Poisson's ratio, isotropic shear modulus, isotropic Young's modulus: HSE06+D3, on the crystal relaxed again in that; relaxed again to a volume 8% smaller than its ground state's"], "in_general": "The crystal is relaxed in HSE06, with D3 dispersion if its ground state is in HSE06+D3 or has layers, chains or molecules, and strained slightly along each independent direction, in its magnetic order. Each cell's atoms are relaxed on a coarse k-mesh, and r²SCAN's change of stress on a fine one corrects for that, except in magnetic, correlated or nearly gapless insulators. The moduli are Hill's means at 0 K. The DFT code relaxes the crystal and each strained cell's atoms, and gives the stresses. Our own scripts combine them and fit the constants.", "caveats": ["Those differ slightly, which adds to the error of any difference between the runs, and can by itself fail a check."]}, "caution": "Some of these results are doubtful; see the notes after them.", "values": {"bulk_modulus_in_HSE06+D3_in_GPa": "41 (relaxed again to a volume 8% smaller than its ground state's)", "shear_modulus_in_HSE06+D3_in_GPa": "18 (relaxed again to a volume 8% smaller than its ground state's)", "Young's_modulus_in_HSE06+D3_in_GPa": "48 (relaxed again to a volume 8% smaller than its ground state's)"}, "structure": {"cell": {"a": 8.883, "c": 5.562}, "sites": [["Cu", "4d", 0, 0.5, 0.25], ["As", "8h", 0.1568, 0.2091, 0], ["O", "8g", 0.2119, 0.7119, 0.25], ["O", "8h", 0.1148, 0.4028, 0]], "relaxed_in": "HSE06", "starting_structure": "a measured one from the Crystallography Open Database"}, "notes_on_the_results": {"notes": ["The DFT code relaxed the crystal again in HSE06+D3, to a volume 8.2% smaller than in HSE06, and strained it in HSE06+D3. Its stresses aren't corrected for its coarse k-mesh, since we make no such correction for a magnetic insulator.", "Elastic constants in GPa (atoms relaxed under strains of about 1%, x along a and y in the plane of a and b): C₁₁ = 42.0, C₁₂ = 35.9, C₁₃ = 20.4, C₃₃ = 176, C₄₄ = 19.2, C₆₆ = 31.4.", "A polycrystal, by Hill's mean: bulk modulus 41.4 GPa, shear modulus 18.2 GPa, Young's modulus 47.7 GPa, Poisson's ratio 0.31. The crystal is so anisotropic that the mean is only a rough guide, since Reuss's and Voigt's bounds put the shear modulus between 10.3 and 26.2 GPa.", "In HSE06+D3 the crystal relaxed again to a volume 8% smaller than its ground state's. So a difference from a value for the ground state's structure may be partly the structure's."], "on_the_method": {"caveats": ["The DFT code relaxed the crystal again in HSE06+D3, to a volume 8.2% smaller than in HSE06, and strained it in HSE06+D3. Its stresses aren't corrected for its coarse k-mesh, since we make no such correction for a magnetic insulator.", "In HSE06+D3 the crystal relaxed again to a volume 8% smaller than its ground state's. So a difference from a value for the ground state's structure may be partly the structure's."]}}, "run_times": {"this_calculation": ["r²SCAN+rVV10 single point, 2 runs (28 atoms, spin-polarised): 18 s (16 k-points) and 30 s (24 k-points) on 4 vCPUs (Intel Xeon).", "r²SCAN+rVV10 single point, 2 runs (28 atoms, 90 k-points, spin-polarised): 17 to 22 s each on 16 vCPUs (Intel Xeon).", "r²SCAN+rVV10 relaxation (28 atoms, 24 k-points, spin-polarised, 8 steps): 21 s on 16 vCPUs (Intel Xeon).", "HSE06+D3 single point (28 atoms, 16 k-points, spin-polarised): 63 s on 16 vCPUs (Intel Xeon).", "PBEsol+U single point, 2 runs (28 atoms, 8 k-points, spin-polarised): 17 to 19 s each on 4 vCPUs (Intel Xeon).", "PBEsol+U search for the lowest filling of the orbitals (28 atoms, 8 k-points, spin-polarised, light settings): 3.7 min on 4 vCPUs (Intel Xeon).", "HSE06+D3 single point (28 atoms, 16 k-points, spin-polarised): 3.8 min on 16 vCPUs (Intel Xeon).", "HSE06+D3 relaxation (28 atoms, 16 k-points, spin-polarised, 6 steps): 3.5 min on 16 vCPUs (Intel Xeon).", "HSE06+D3 relaxation in a fixed cell for the elastic constants, 5 runs (28 atoms, 16 k-points, spin-polarised): from 2.1 min (5 steps) to 3.1 min (6 steps) on 16 vCPUs (Intel Xeon), summing to 13 min.", "s-dftd3, D3 dispersion energies at several volumes (28 atoms): 1 s on 4 vCPUs (AMD EPYC).", "Together these used 6.4 vCPU-hours."]}}